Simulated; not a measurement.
{"formula": "Ge4As2Te7", "space_group": "R-3m", "property": "point defect", "of": {"defect": "As vacancy"}, "method": {"name": "r²SCAN+rVV10 supercell at one k-point, searched from several starting structures in PBEsol, corrected for its size, and set against HSE06's band edges", "program": "VASP 6.6.1, with our DFT code for the band edges and the permittivity, and pydefect 0.10.1 for the correction", "known_error": "This sort of defect wasn't checked systematically, but donors' levels deeper than 0.1 eV were 0.4 eV from measured ones on average, and anion vacancies' 0.6 eV; formation energies were 0.5 eV off for Schottky and Frenkel pairs, nearly all in halides, and a like calculation of neutral oxygen vacancies was 0.8 eV off."}, "notes": ["The band edges are HSE06's, by our DFT code, 0.3 eV apart. Aligned by the mean electrostatic potential, HSE06's valence-band top lies 0.08 eV below r²SCAN+rVV10's, and its conduction-band bottom 0.11 eV above r²SCAN+rVV10's, whose gap is 0.14 eV with the supercell's settings. Spin–orbit coupling is left out, and may narrow that gap by up to a few tenths of an eV. Unless it is said below, a deep level stays put while those edges move, so its depth changes by that edge's shift.", "At a charge of −1 or above, the vacancy's holes can bond the anions around it in many ways. So further starting structures brought those anions together, or moved one towards the empty site. The most promising new structures, if any, were also relaxed in r²SCAN+rVV10, and count where it finds them clearly lower. A still lower one isn't ruled out.", "The remaining notes are on the crystal's structure and ground state.", "With spin–orbit coupling a gap in r²SCAN+rVV10 is usually too narrow, so it needn't be nearer the real one than the gap without."], "caution": "Some of these results are doubtful; see the notes after them.", "structure": {"cell": {"a": 4.141, "c": 71.052}, "sites": [["Ge", "6c", 0, 0, 0.0737], ["Ge", "6c", 0, 0, 0.3088], ["As", "6c", 0, 0, 0.4569], ["Te", "3a", 0, 0, 0], ["Te", "6c", 0, 0, 0.145], ["Te", "6c", 0, 0, 0.2358], ["Te", "6c", 0, 0, 0.3822]], "relaxed_in": "r²SCAN+rVV10", "starting_structure": "a calculated one from the Materials Project"}, "values": {"stable_charges": null, "transition_levels": null, "formation_energy_with_fermi_level_at_valence_band_top_eV": null, "formation_energy_with_fermi_level_in_mid_gap_eV": null}, "ground_state": {"method": "r²SCAN+rVV10", "program": "our DFT code", "energy_above_hull_meV_per_atom": 38, "magnetic_order": "none"}, "notes_on_the_results": {"notes": ["Charges from +1 to −3 were calculated, in a supercell of 91 atoms whose images lie 11.0 Å apart. There, at one mean-value k-point, away from Γ, VASP relaxed 28 defect structures with PBEsol, and then, with r²SCAN+rVV10, the best at each charge that the defect held. A relaxation stops, often at its first step in the second functional, once it is predicted to gain under 4 meV more in the first or 8 meV in the second, and that gain is counted. One that runs out of steps may have up to 50 meV left. The size correction (after Kumagai and Oba) uses a static permittivity taken as 169 to over 200 by axis. In our DFT code's perturbation theory with r²SCAN a polar vibration is imaginary, at 90i cm⁻¹, perhaps only for want of k-points, and that vibration is taken as real and very soft. That functional gives this crystal a direct gap of only 0.21 eV, so the permittivity is a rough one, from a coarse k-mesh that avoids the points of high symmetry.", "The defect's levels aren't settled, since the perfect crystal itself gains by the distortion that the defect sets off.", "What follows is what came out all the same, and none of it is settled. Started from the distortion around one of the defect's states, the perfect supercell falls by 0.16 eV in PBEsol, and each state's energy may hold a gain of that kind. As the Fermi level rises through the gap, the defect's charge goes from 0 to −1, then −2, then −3. (0/−1) is shallow: no deeper state of its hole was found, and a hydrogen-like model with a calculated band mass of 0.15 free-electron masses binds it by under 0.01 eV. (−1/−2) is shallow: no deeper state of its hole was found, and a hydrogen-like model with a calculated band mass of 0.15 free-electron masses binds it by under 0.01 eV. (−2/−3) is shallow: no deeper state of its hole was found, and a hydrogen-like model with a calculated band mass of 0.15 free-electron masses binds it by under 0.01 eV.", "At a charge of −3, its 6 nearest Te (at first 2.84 to 3.02 Å away) move by under 0.05 Å on average.", "Formation energy, not settled: −1.37 eV with the Fermi level in mid-gap (−0.89 eV at the valence-band top and −1.85 eV at the conduction-band bottom), under the conditions of growth that favour the defect most, with a chemical potential, counted from the element at 0 K, of −0.02 eV for As, in equilibrium with elemental Te, solid GeAs₂ from the Materials Project and solid GeTe from Alexandria. Where the energy is below zero, the defect would form until it had moved the Fermi level. These energies put the crystal 38 meV per atom above its competing phases of other formulas, so it is taken as level with them, which narrows the chemical potentials' range or fixes them.", "With so narrow a gap in r²SCAN the bands are far from parabolic, so the band mass is rough, and so is a shallow level's depth.", "The remaining notes are on the crystal's structure and ground state.", "In r²SCAN+rVV10, a gap as narrow as this crystal's is often half the real one, or less."]}, "run_times": {"this_property": ["Our DFT code, r²SCAN single point, 2 runs (13 atoms): 8 s (49 k-points) and 14 s (169 k-points) on 4 vCPUs (Intel Xeon 6975P-C).", "Our DFT code, r²SCAN single point with band energies, 5 runs (13 atoms): from 11 s (64 k-points, bands at 15 k-points) to 41 s (64 k-points, bands at 49 k-points) on 4 vCPUs, summing to 87 s.", "Our DFT code, HSE06 single point with band energies, 2 runs (13 atoms, 49 k-points): 1.9 min (bands at 3 k-points) and 3.1 min (bands at 8 k-points) on 16 vCPUs.", "Our DFT code, r²SCAN DFPT permittivity and Born charges with their ground state (13 atoms, 49 k-points): 4.1 min on 16 vCPUs (AMD EPYC).", "Our DFT code, r²SCAN DFPT Γ-point phonons with their ground state (13 atoms, 49 k-points): 29 min on 16 vCPUs (Intel Xeon).", "pydefect, finite-size charge corrections, 30 runs: 2 to 4 s each on 4 vCPUs (AMD EPYC), summing to 79 s.", "Its runs, timed or not, include those on the perfect crystal, and any on an element, but not those behind its hull of competing phases."]}}